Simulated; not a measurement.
{"formula": "SrLaMnSnO6", "space_group": "P1", "property": "band gap and magnetic moments under pressure", "method": {"name": "r²SCAN+U (U = 1.7 eV on Mn), from cells of slightly less and more volume with the shape and atoms relaxed, at 0 K", "program": "dft", "known_error": "In our tests of r²SCAN on nine mostly stiff crystals without moments, the gap's dE/d ln V was on average 1.0 eV from the measured one and its dE/dP 7 meV per GPa, though a soft crystal's error per GPa can be many times that, and those tests say nothing of a magnet's slopes."}, "notes": ["The slopes leave out spin–orbit coupling, which can change them.", "The remaining notes are on the crystal's structure and ground state.", "In our tests on oxides, the gap in r²SCAN with a U missed measured ones by 0.5 eV on average, and was about as often too wide as too narrow.", "r²SCAN+U can choose the wrong magnetic order, or give one to a crystal that really has none.", "With a U, an order of the d orbitals can distort a crystal far more than it really does."], "caution": "The crystal's structure or ground state is in some doubt; see the notes after the results.", "structure": {"cell": {"a": 5.713, "b": 5.761, "c": 7.825, "alpha": 89.38, "beta": 89.6, "gamma": 86.27}, "sites": [["Sr", "1a", 0, 0, 0], ["Sr", "1a", 0.4937, 0.5571, 0.5018], ["La", "1a", 0.007, 0.0736, 0.5006], ["La", "1a", 0.5118, 0.4932, 0.0029], ["Mn", "1a", 0.0031, 0.5335, 0.2507], ["Mn", "1a", 0.5003, 0.0294, 0.752], ["Sn", "1a", 0.5024, 0.0269, 0.2519], ["Sn", "1a", 0.9996, 0.536, 0.7509], ["O", "1a", 0.0853, 0.547, 0.0091], ["O", "1a", 0.1976, 0.8096, 0.7095], ["O", "1a", 0.2226, 0.8342, 0.2926], ["O", "1a", 0.2753, 0.3218, 0.289], ["O", "1a", 0.284, 0.2998, 0.7089], ["O", "1a", 0.4324, 0.0579, 0.9928], ["O", "1a", 0.5854, 0.0141, 0.5105], ["O", "1a", 0.7011, 0.7521, 0.7968], ["O", "1a", 0.7178, 0.7298, 0.2085], ["O", "1a", 0.7686, 0.2383, 0.2153], ["O", "1a", 0.7869, 0.2708, 0.7899], ["O", "1a", 0.9311, 0.5114, 0.4916]], "relaxed_in": "r²SCAN+U (U = 1.7 eV on Mn)", "starting_structure": "a calculated one from the Alexandria database"}, "values": {"gap_slope_with_pressure_meV_per_GPa": -25.4, "gap_slope_with_log_volume_eV": 3.77, "least_direct_gap_slope_with_log_volume_eV": 2.76, "log_moment_slope_with_log_volume": 0.22, "hydrostatic_bulk_modulus_GPa": 149}, "ground_state": {"method": "r²SCAN+U", "program": "dft", "energy_above_hull_meV_per_atom": 33, "band_gap_eV": 0.95, "band_gap_with_spin_orbit_eV": 0.95, "magnetic_order": "ferromagnetic"}, "notes_on_the_results": {"notes": ["With 2% less and more volume (steps of 0.02 in ln V), and the shape and atoms relaxed, in the same magnetic order, the pressure changes by +3.14 and −2.81 GPa, which is a bulk modulus of 149 GPa. Each 1% of volume changes a by 0.29%, b by 0.45% and c by 0.27%, and the angles too.", "The r²SCAN+U gap changes by −75 meV when squeezed and by +76 meV when stretched, so dE/d ln V is 3.77 eV and dE/dP is −25.4 meV per GPa.", "The least direct gap changes by −54 meV when squeezed and by +57 meV when stretched, so its dE/d ln V is 2.76 eV and its dE/dP is −18.6 meV per GPa.", "The integral of the spin density's size, which is 0.43 μB per atom, changes by −0.43% when squeezed and by +0.46% when stretched, so d ln m/d ln V is 0.22. The net moment doesn't change.", "The remaining notes are on the crystal's structure and ground state.", "The crystal's relaxation began in space group Pc with 20 atoms in the primitive cell, and didn't keep that symmetry.", "The gap depends on the magnetic order: on the k-points of the final runs in r²SCAN+U, an order with opposed spins at +3.6 meV per Mn has a gap about 0.6 eV wider than the given order's."]}, "run_times": {"this_property": ["r²SCAN+U relaxation in a fixed cell, 9 runs (40 atoms, 90 k-points, spin-polarised): from 6.2 min (4 steps) to 11 min (5 steps) on 16 vCPUs (AMD EPYC), summing to 71 min.", "r²SCAN+U single point, 3 runs (20 atoms, 150 k-points, spin-polarised): 46 to 49 s each on 16 vCPUs (AMD EPYC), summing to 2.4 min.", "r²SCAN+U single point with band energies, 3 runs (20 atoms, 150 k-points, bands at 65 k-points, spin-polarised): 54 to 67 s each on 16 vCPUs (AMD EPYC), summing to 3.1 min.", "Together these used 20 vCPU-hours."]}}